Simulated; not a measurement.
{"formula": "TaV3Te8", "space_group": "P-6m2", "property": "magnetic ground state among collinear orders", "method": {"name": "r²SCAN+rVV10", "program": "dft", "known_error": "On metals of V to Ni other than oxides and halides in our tests, it told rightly whether a magnet has a net moment or is an antiferromagnet in 82 of 96, made strong magnets' net moments 14% too large on average, and gave moments to 13 of 22 that have no magnetic order. Its competing phases and elements may have used any of our builds. Put on one zero, their energies agreed within 0.13 meV per atom in nine of ten, but about one magnetic run in fifty ended in another state."}, "notes": ["The moments are spins alone, and a site's is that within a sphere whose radius is about 0.4 of its atom's shortest bond.", "A label such as V1 counts that element's sites, in the structure's order.", "The values with spin–orbit coupling rest on a further run, with no atom moved and the spins started along c. All the others leave it out.", "The polarisation is averaged over about 0.1 eV.", "Moments that are too large can reverse the polarisation's sign, as they do in iron.", "In our tests, without rVV10, r²SCAN made most magnetic metals' net moments too large, a few by over half. A weak moment can be several times too large, and even a large one may not be real."], "caution": "Some of these results are doubtful; see the notes after them.", "structure": {"cell": {"a": 3.65, "c": 27.404}, "sites": [["Ta", "1a", 0, 0, 0], ["V", "1d", "1/3", "2/3", 0.5], ["V", "2g", 0, 0, 0.2522], ["Te", "2g", 0, 0, 0.4374], ["Te", "2h", "1/3", "2/3", 0.0667], ["Te", "2i", "2/3", "1/3", 0.1899], ["Te", "2i", "2/3", "1/3", 0.3149]], "relaxed_in": "r²SCAN+rVV10", "starting_structure": "a calculated one, made by putting other elements into a structure from the Materials Project or the Crystallography Open Database and relaxing it with the learned potential PET-OMat"}, "values": {"magnetic_order": "ferrimagnetic", "kind_of_order_is_decided_in_this_method": false, "net_moment_μB_per_formula_unit": 1.79, "magnetisation_T": 0.066, "site_moments_μB": {"Ta": 0.4, "V1": -1.29, "V2": 1.29, "Te1": 0.12, "Te3": -0.12, "Te4": -0.13}, "spin_polarisation_at_fermi_level_percent": 10, "with_spin_orbit": {"sizes_of_spin_moments_μB": {"Ta": 0.1, "V": 1.3}, "net_spin_moment_μB_per_formula_unit": 1.27}, "without_it_on_the_same_k_points": {"sizes_of_spin_moments_μB": {"Ta": 0.38, "V": 1.3}, "net_spin_moment_μB_per_formula_unit": 1.77}, "list_of_orders": [{"order": "the ground state's order (spins opposed in none of the Ta–V2 pairs at 6.92 Å and all of the V1–V2 pairs at 7.12 Å)", "energy_meV_per_magnetic_atom": -2.3}, {"order": "spins opposed in half of the Ta–V2 pairs at 6.92 Å and all of the V1–V2 pairs at 7.12 Å", "energy_meV_per_magnetic_atom": -2.2}, {"order": "spins opposed in all of the Ta–V2 pairs at 6.92 Å and all of the V1–V2 pairs at 7.12 Å", "energy_meV_per_magnetic_atom": -2.1}, {"order": "parallel spins", "energy_meV_per_magnetic_atom": 0}, {"order": "Ta opposed to V (spins opposed in all of the Ta–V2 pairs at 6.92 Å and none of the V1–V2 pairs at 7.12 Å)", "energy_meV_per_magnetic_atom": 0.9}]}, "ground_state": {"method": "r²SCAN+rVV10", "program": "dft", "energy_above_hull_meV_per_atom": 111}, "notes_on_the_results": {"notes": ["By their coarse meshes of k-points, the list's energies can be several meV off.", "Another structure of this formula, one from Alexandria in space group C2, lies 37 meV per atom below the crystal.", "The magnetic order is undecided, since the lowest states are too close to rank with confidence. One of them has opposed spins and no net moment, and the values are for another. Spins are parallel out to 6.91 Å, and opposed in all of the V1–V2 pairs at 7.11 Å and in none of the Ta–Ta pairs at 7.30 Å.", "This is the lowest state found from 16 collinear starts. The list's distances and energies, per Ta or V atom, are from rougher runs with fewer k-points, on the structure relaxed from parallel spins. With the two compared states relaxed and with the full k-points, this state lies 2.3 meV per Ta or V atom below parallel spins. The list leaves out further states, from −1.3 up.", "Spin–orbit coupling takes the ground state's density of states at the Fermi level from 0.30 to 0.42 per eV per atom."]}}